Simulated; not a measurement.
{"material": "amorphous SiO₂/largely crystalline HfO₂ with an oxide layer of 50% La and 50% Na", "family": "dipole layers between amorphous silica and largely crystalline hafnia", "design": {"dopant": "Na", "codopant": "La", "share": 50}, "added_cations_1e14_per_cm2": {"La": 3.63, "Na": 3.63}, "method": "Learned potentials made this structure. NEP89 quenched the two films, and PET-MAD relaxed them, and then, with every mass set to 25 u, melted the middle of the stack at 5000 K, held it at 3200 K for 4.5 ps, cooled it to 1400 K in 9 ps and then to 100 K, and relaxed it. r²SCAN at 500 eV (PAW, Γ point, dipole correction) then relaxed it for up to 12 steps, towards 0.12 eV/Å. Atoms tagged 0 stayed where the potentials put them, and those tagged 2 moved as one body. The undoped stacks' and crystalline oxides' values were calculated beforehand in the DFT code, with the same PAW files. A threshold shift is the vacuum step of a blank, which is the same stack with a layer of HfO₂, less this stack's.", "check_against_measurements": "This method missed its check: for six elements, differences between mean shifts were 0.32 V off, where 0.25 was allowed and predicting no change gives 0.44. That supports a large change's direction, and not its size. The other quantities are unchecked. No measured shift was compared for Na.", "limits": "There is no silicon channel, gate metal or fixed charge, and the layer was put at the interface by hand. The potentials have no explicit long-range electrostatics. PET-MAD's energies favour large dipoles more than r²SCAN's do, so it probably exaggerates differences between layers. The slab's free faces can set its gap. The melt's height is fixed by an assumed volume for each oxide, which the added thickness mostly repeats.", "note": "This is one small glass. Its step scatters from glass to glass by 0.6 to 1.2 V, depending on the layer, so only the mean of many is a prediction. A state's shares are as the DFT code divides it among the atoms, and another division would give other shares.", "zero_of_the_shifts": "The blank only adds HfO₂ to HfO₂, which should shift nothing, yet its vacuum step lies 0.26 ± 0.05 V from that of the stack with no layer, for an unknown cause. So the zero of these shifts is unsure by about that much, and those from the blank were mostly more negative than the measured ones.", "threshold_shift_of_all_cells_V": {"mean": -1.167, "standard_error": 0.083, "cells": 125, "mean_from_the_stack_with_no_layer": -0.897}, "r2SCAN": {"vacuum_step_hafnia_less_silica_eV": 0.105, "slab_gap_eV": 3.873, "highest_filled_state_shares": {"O": 0.94, "Si": 0.0, "Hf": 0.04, "La": 0.01, "Na": 0.0}, "lowest_empty_state_shares": {"O": 0.68, "Si": 0.24, "Hf": 0.0, "La": 0.02, "Na": 0.06}, "threshold_shift_V": -0.873, "largest_force_left_eV_per_angstrom": 0.976, "dopants": {"La": {"effective_coordination_number": 4.53, "oxygen_bond_angstrom": 2.348, "share_of_its_oxygens_on_Si": 0.14, "share_of_its_oxygens_on_Hf": 0.86}, "Na": {"effective_coordination_number": 4.55, "oxygen_bond_angstrom": 2.327, "share_of_its_oxygens_on_Si": 0.68, "share_of_its_oxygens_on_Hf": 0.53}}, "Si_O_Si_bridges": 43, "oxygens_on_one_Si": 10, "O_O_bonds": 0}, "structure_from_the_learned_potentials": {"cell_angstrom": [10.5, 10.5, 29.0], "elements": "O Si Si O O Si Si O O Si O O O O O O Si Si O O O O O Si O O O O O Si O O Si Si Si O O O O O Si O Si O O Si O Si O O O O O O Si Si Si O Si O Si O O O O O Si Si Si O O O O O Hf O O O O O Hf O Hf O Hf O O O O Hf O O O O O Hf O Hf Hf O Hf O O Hf Hf O O O O Hf O O Hf O O Hf Hf O Hf Hf O Hf Hf O O O Hf O O O O Hf O Hf O O Hf Hf O O O O O O O La O Na La O Na O O O La O La O Na Na", "tags": "1000100101101101111100110000111110100111001011001001100111001011001001112222122121212212112222211222212112121122122112121111112121122112221111111111111111111111", "positions_angstrom": [[0.57, 1.264, 10.789], [0.858, 0.258, 6.666], [0.683, 7.931, 6.318], [0.767, 7.976, 7.948], [4.754, 3.632, 15.318], [5.648, 7.048, 6.573], [1.409, 3.101, 6.731], [4.947, 7.398, 12.491], [6.904, 7.275, 5.521], [2.006, 0.549, 10.917], [10.034, 8.573, 12.404], [8.52, 2.298, 8.194], [2.482, 0.463, 12.459], [4.667, 0.219, 11.278], [2.857, 6.079, 8.038], [2.015, 9.489, 10.271], [5.142, 3.464, 13.72], [4.106, 0.566, 12.792], [7.987, 8.074, 10.812], [0.423, 6.493, 13.822], [10.346, 3.455, 6.473], [1.143, 9.414, 5.784], [8.821, 0.193, 11.244], [9.186, 9.122, 11.153], [4.306, 6.373, 5.917], [8.108, 4.556, 6.972], [7.948, 8.412, 7.605], [8.141, 2.042, 5.72], [7.2, 9.458, 15.369], [7.691, 2.6, 9.585], [9.339, 6.073, 11.763], [2.259, 4.451, 10.22], [5.178, 5.981, 11.827], [8.178, 8.204, 5.984], [6.253, 0.053, 10.896], [1.36, 10.481, 8.189], [1.685, 6.778, 5.79], [2.961, 1.643, 10.146], [6.196, 9.52, 9.573], [8.139, 7.399, 13.73], [8.206, 0.493, 6.274], [6.148, 6.028, 7.721], [9.644, 1.556, 11.561], [6.993, 0.261, 7.369], [4.551, 10.022, 13.891], [9.621, 7.089, 13.132], [1.627, 2.932, 8.318], [8.802, 3.104, 6.797], [10.006, 9.095, 9.758], [5.395, 8.51, 7.302], [6.852, 3.969, 9.223], [8.904, 2.776, 10.692], [4.309, 6.127, 10.367], [9.749, 0.4, 6.788], [2.838, 5.842, 6.444], [2.751, 3.036, 9.441], [8.068, 6.468, 10.838], [6.708, 5.772, 11.335], [6.639, 9.308, 8.037], [1.596, 1.596, 6.098], [3.408, 3.695, 16.3], [2.412, 4.269, 6.158], [6.756, 9.865, 12.242], [6.708, 1.479, 10.202], [9.667, 7.594, 5.795], [8.064, 9.692, 5.279], [3.449, 5.256, 9.339], [0.899, 9.18, 9.039], [7.376, 5.182, 8.289], [8.4, 5.96, 9.297], [4.669, 4.721, 12.737], [4.077, 3.808, 8.847], [4.657, 6.665, 21.909], [4.326, 8.414, 23.72], [3.178, 10.165, 23.294], [7.135, 4.915, 23.674], [2.626, 7.124, 16.947], [9.58, 8.418, 23.717], [7.178, 10.168, 21.715], [2.739, 2.203, 16.262], [0.514, 1.415, 22.188], [5.029, 6.545, 18.178], [5.771, 4.914, 22.196], [0.774, 8.736, 15.766], [3.181, 3.164, 23.292], [1.883, 4.92, 23.67], [7.563, 1.78, 16.553], [7.184, 6.659, 21.713], [7.945, 9.943, 18.257], [4.048, 6.95, 19.792], [4.654, 3.165, 21.901], [4.652, 10.167, 21.91], [9.905, 6.668, 21.904], [1.882, 1.415, 23.66], [9.579, 4.92, 23.721], [3.833, 10.207, 19.341], [5.211, 8.491, 20.071], [8.434, 6.665, 23.297], [5.769, 1.417, 22.199], [9.577, 1.411, 23.716], [8.432, 3.166, 23.302], [5.958, 3.121, 18.37], [1.929, 3.169, 21.708], [4.344, 3.053, 19.554], [7.587, 3.527, 15.578], [7.184, 3.165, 21.716], [5.375, 1.306, 20.053], [9.905, 3.169, 21.912], [5.234, 10.367, 17.895], [1.385, 1.369, 17.713], [9.898, 10.165, 21.899], [7.138, 8.414, 23.666], [1.348, 8.418, 17.645], [1.929, 10.162, 21.707], [1.933, 6.664, 21.708], [9.768, 3.191, 19.649], [9.381, 10.31, 19.672], [4.323, 1.419, 23.72], [6.272, 8.559, 13.865], [3.181, 6.664, 23.295], [8.345, 4.588, 19.319], [6.798, 1.194, 18.319], [6.584, 5.177, 18.483], [6.731, 3.353, 13.756], [7.658, 6.944, 18.697], [2.95, 1.603, 19.227], [0.52, 4.919, 22.193], [4.377, 2.133, 13.166], [1.885, 8.417, 23.664], [0.244, 4.963, 20.128], [10.023, 8.444, 20.171], [8.432, 10.164, 23.296], [7.135, 1.419, 23.675], [9.41, 6.554, 19.591], [2.708, 8.381, 19.437], [4.325, 4.911, 23.715], [0.518, 8.418, 22.189], [5.767, 8.416, 22.196], [0.038, 6.921, 18.072], [0.267, 1.343, 20.088], [9.402, 3.959, 15.314], [0.064, 10.225, 18.051], [0.346, 1.306, 15.941], [8.315, 1.661, 19.555], [2.406, 4.707, 15.513], [6.303, 8.275, 17.218], [9.874, 1.928, 13.062], [4.153, 8.514, 10.589], [0.721, 3.079, 14.61], [0.382, 3.094, 18.049], [1.353, 5.15, 17.696], [2.628, 10.153, 17.658], [5.129, 7.677, 15.221], [3.534, 4.044, 17.888], [9.369, 10.131, 15.848], [6.967, 5.076, 16.583], [2.592, 7.094, 14.822], [5.082, 4.949, 20.128], [4.033, 0.284, 15.953], [10.455, 4.61, 10.446]]}, "structure_after_r2SCAN": {"cell_angstrom": [10.5, 10.5, 29.0], "elements": "O Si Si O O Si Si O O Si O O O O O O Si Si O O O O O Si O O O O O Si O O Si Si Si O O O O O Si O Si O O Si O Si O O O O O O Si Si Si O Si O Si O O O O O Si Si Si O O O O O Hf O O O O O Hf O Hf O Hf O O O O Hf O O O O O Hf O Hf Hf O Hf O O Hf Hf O O O O Hf O O Hf O O Hf Hf O Hf Hf O Hf Hf O O O Hf O O O O Hf O Hf O O Hf Hf O O O O O O O La O Na La O Na O O O La O La O Na Na", "tags": "1000100101101101111100110000111110100111001011001001100111001011001001112222122121212212112222211222212112121122122112121111112121122112221111111111111111111111", "positions_angstrom": [[0.662, 1.274, 10.581], [0.858, 0.258, 6.666], [0.683, 7.931, 6.318], [0.767, 7.976, 7.948], [4.639, 3.79, 15.125], [5.648, 7.048, 6.573], [1.409, 3.101, 6.731], [4.984, 7.592, 12.447], [6.904, 7.275, 5.521], [2.073, 0.538, 10.789], [9.957, 8.552, 12.594], [8.52, 2.298, 8.194], [2.511, 0.395, 12.339], [4.734, 0.327, 11.239], [2.857, 6.079, 8.038], [2.093, 9.463, 10.192], [4.928, 3.602, 13.496], [4.085, 0.752, 12.694], [8.071, 8.175, 10.796], [0.193, 6.436, 13.994], [10.346, 3.455, 6.473], [1.143, 9.414, 5.784], [9.102, 0.317, 11.62], [9.232, 9.216, 11.306], [4.306, 6.373, 5.917], [8.108, 4.556, 6.972], [7.948, 8.412, 7.605], [8.141, 2.042, 5.72], [7.452, 9.537, 15.234], [7.762, 2.646, 9.599], [9.265, 6.109, 11.771], [2.265, 4.448, 10.257], [5.142, 6.174, 11.766], [8.178, 8.204, 5.984], [6.288, 0.092, 10.857], [1.36, 10.481, 8.189], [1.685, 6.778, 5.79], [3.051, 1.637, 10.048], [6.186, 9.534, 9.56], [7.924, 7.362, 13.659], [8.206, 0.493, 6.274], [6.148, 6.028, 7.721], [9.893, 1.722, 11.508], [6.993, 0.261, 7.369], [4.74, 10.428, 13.86], [9.448, 7.022, 13.208], [1.627, 2.932, 8.318], [8.802, 3.104, 6.797], [10.079, 9.189, 9.899], [5.395, 8.51, 7.302], [6.852, 3.969, 9.223], [8.994, 2.835, 10.66], [4.227, 6.279, 10.337], [9.749, 0.4, 6.788], [2.838, 5.842, 6.444], [2.76, 3.064, 9.43], [8.06, 6.563, 10.792], [6.644, 5.921, 11.225], [6.639, 9.308, 8.037], [1.596, 1.596, 6.098], [3.346, 3.871, 16.192], [2.412, 4.269, 6.158], [6.883, 9.921, 12.161], [6.858, 1.455, 10.181], [9.667, 7.594, 5.795], [8.064, 9.692, 5.279], [3.418, 5.301, 9.368], [0.899, 9.18, 9.039], [7.376, 5.182, 8.289], [8.353, 6.042, 9.258], [4.53, 4.937, 12.627], [4.076, 3.874, 8.857], [4.609, 7.014, 21.662], [4.279, 8.763, 23.473], [3.131, 10.514, 23.047], [7.088, 5.264, 23.427], [2.626, 7.189, 17.749], [9.532, 8.767, 23.47], [7.131, 10.517, 21.467], [2.66, 2.41, 16.207], [0.467, 1.764, 21.941], [5.098, 6.886, 17.859], [5.724, 5.263, 21.948], [1.213, 8.798, 15.961], [3.134, 3.513, 23.045], [1.836, 5.269, 23.423], [7.404, 2.042, 16.366], [7.137, 7.008, 21.465], [7.802, 10.246, 18.321], [3.95, 7.253, 19.405], [4.607, 3.514, 21.654], [4.605, 10.516, 21.662], [9.858, 7.017, 21.657], [1.834, 1.764, 23.413], [9.531, 5.269, 23.474], [3.858, 10.566, 19.293], [5.197, 8.832, 19.735], [8.387, 7.014, 23.05], [5.722, 1.766, 21.952], [9.529, 1.76, 23.469], [8.385, 3.515, 23.055], [5.954, 3.452, 18.241], [1.881, 3.518, 21.461], [4.312, 3.39, 19.389], [7.214, 3.7, 15.335], [7.137, 3.514, 21.469], [5.349, 1.644, 19.875], [9.857, 3.518, 21.665], [5.163, 10.777, 17.702], [1.3, 1.564, 17.654], [9.851, 10.514, 21.652], [7.09, 8.764, 23.419], [1.279, 8.692, 18.078], [1.881, 10.511, 21.46], [1.886, 7.013, 21.46], [9.729, 3.52, 19.372], [9.32, 10.652, 19.503], [4.276, 1.768, 23.473], [6.276, 8.764, 13.838], [3.133, 7.013, 23.048], [8.34, 4.916, 19.057], [6.749, 1.535, 18.148], [6.532, 5.494, 18.233], [6.491, 3.361, 13.47], [7.629, 7.253, 18.538], [2.919, 1.969, 19.07], [0.472, 5.268, 21.946], [4.061, 2.368, 12.91], [1.838, 8.766, 23.417], [0.238, 5.264, 19.871], [10.273, 8.761, 19.843], [8.385, 10.513, 23.049], [7.088, 1.768, 23.428], [9.358, 6.828, 19.369], [2.675, 8.863, 19.645], [4.278, 5.26, 23.468], [0.471, 8.768, 21.942], [5.72, 8.765, 21.949], [-0.131, 7.144, 17.775], [0.286, 1.672, 19.767], [8.946, 4.176, 14.816], [-0.059, 10.42, 17.848], [0.355, 1.365, 15.776], [8.322, 2.004, 19.365], [2.33, 4.938, 15.508], [6.348, 8.72, 17.225], [10.425, 2.428, 12.781], [4.168, 8.607, 10.523], [0.444, 3.485, 14.849], [0.257, 3.377, 17.682], [1.348, 5.358, 17.798], [2.536, 10.389, 17.697], [4.951, 8.153, 15.217], [3.568, 4.332, 17.721], [9.76, 9.995, 15.473], [6.819, 5.322, 16.342], [2.732, 7.251, 15.279], [5.003, 5.332, 19.872], [3.825, 0.429, 15.86], [10.678, 4.483, 11.365]]}, "run_times": ["melt and quench of 2 cells with the learned potential PET-MAD, 64 runs (160 atoms): 2,275 to 6,032 s each on 4 vCPUs (AMD EPYC, Intel Xeon).", "r²SCAN relaxation, 125 runs (160 atoms): 146 to 963 s each on 16 vCPUs (AMD EPYC, Intel Xeon).", "HSE06 single point, 4 runs (160 atoms): 442 to 851 s each on 16 vCPUs (AMD EPYC, Intel Xeon)."]}